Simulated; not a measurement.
{"material": "amorphous Hf₆₂Zr₃₈ oxide", "nominal_atomic_percent": {"Hf": 20.67, "O": 66.67, "Zr": 12.67}, "how_its_cells_were_made": "The learned potential PET-MAD-S 1.6 cooled 6 melts of about 102 atoms (starting temperature 4300 to 4500 K) at 95 to 290 K/ps, with its pressure corrected to DFT's, to 45% of their starting temperature, and then to 300 K in a few ps. VASP, in r²SCAN+rVV10 without spin, then relaxed each glass's atoms and volume at 0 K. Springs kept the hot anions from pairing. So fast a quench leaves more disorder than a real glass has, and the composition may really crystallise or unmix.", "cell": "Number 1 of 6. One cell's values scatter about the glass's.", "atoms_in_the_cell": {"Hf": 21, "O": 68, "Zr": 13}, "structure": {"method": "A learned potential's quench, last relaxed in r²SCAN+rVV10 by our DFT code.", "cubic_cell_side_angstrom": 10.918, "positions_angstrom": {"Hf": [[6.45, 10.64, 5.26], [7.55, 4.9, 9.72], [7.06, 2.77, 6.42], [2.42, 7.67, 3.36], [4.85, 3.71, 3.3], [4.01, 9.13, 6.59], [8.55, 10.78, 0.05], [7.79, 6.03, 6.76], [4.31, 5.92, 7.89], [5.43, 6.98, 4.53], [0.24, 4.95, 1.56], [8.82, 0.22, 7.81], [0.9, 8.11, 10.79], [2.97, 0.84, 0.58], [5.9, 2.04, 0.69], [2.1, 4.74, 5.05], [8.9, 8.82, 4.68], [3.99, 8.85, 10.07], [0.73, 10.47, 5.49], [5.99, 6.36, 1.6], [9.08, 7.55, 1.49]], "O": [[7.01, 0.43, 1.45], [9.72, 1.0, 9.71], [0.26, 3.97, 5.72], [1.96, 9.21, 6.75], [5.42, 7.94, 0.32], [9.39, 4.06, 9.39], [4.56, 2.2, 7.64], [1.23, 6.67, 4.71], [7.99, 7.09, 5.13], [9.0, 2.21, 7.2], [7.66, 6.37, 0.35], [4.3, 1.82, 10.08], [7.73, 8.98, 0.63], [5.75, 6.2, 9.32], [4.58, 4.88, 1.44], [6.19, 5.37, 3.39], [1.43, 0.76, 1.73], [10.56, 6.61, 0.37], [4.53, 7.64, 2.69], [3.84, 5.49, 4.26], [9.56, 0.56, 1.65], [7.03, 4.26, 7.87], [10.25, 0.02, 4.16], [3.63, 7.94, 5.06], [1.68, 9.6, 3.97], [2.02, 6.11, 1.85], [10.09, 3.4, 0.95], [5.69, 6.04, 6.39], [1.56, 4.01, 0.13], [5.45, 3.01, 5.17], [4.46, 10.35, 0.63], [9.52, 5.81, 2.6], [1.56, 8.64, 1.74], [5.19, 10.5, 3.59], [2.78, 7.19, 10.39], [2.35, 6.07, 6.97], [2.13, 9.82, 10.43], [7.04, 7.74, 2.71], [0.77, 4.39, 3.37], [4.1, 2.17, 1.69], [6.82, 0.87, 7.28], [1.73, 1.38, 9.78], [6.9, 0.99, 10.0], [7.5, 1.46, 4.91], [10.74, 10.81, 7.4], [6.62, 3.71, 10.89], [0.8, 3.33, 8.45], [3.56, 4.6, 9.27], [10.24, 9.27, 0.49], [8.1, 6.78, 8.59], [4.0, 7.84, 8.15], [8.27, 10.01, 6.2], [9.27, 2.94, 3.49], [5.75, 9.44, 9.05], [8.38, 4.32, 5.78], [3.57, 10.4, 8.49], [8.38, 9.68, 9.15], [5.89, 8.7, 5.75], [9.93, 8.5, 2.99], [2.88, 3.63, 6.68], [3.06, 3.01, 4.13], [0.68, 8.4, 8.75], [10.57, 8.67, 5.76], [6.54, 2.66, 2.55], [7.66, 10.1, 3.61], [2.0, 0.92, 6.45], [10.02, 6.01, 7.01], [4.62, 0.09, 6.13]], "Zr": [[5.38, 0.62, 8.71], [8.21, 1.35, 3.04], [10.13, 3.89, 7.4], [10.79, 2.65, 10.26], [2.85, 2.87, 8.65], [1.48, 10.4, 8.5], [5.98, 9.55, 2.11], [3.62, 1.95, 5.75], [3.05, 5.34, 0.29], [9.79, 4.58, 4.23], [7.07, 8.09, 9.75], [0.24, 10.22, 2.36], [0.74, 7.31, 6.84]]}}, "density": {"method": "The volume that VASP's r²SCAN+rVV10 gave after the learned potential's quench.", "known_error": "It was 4% from the measured density (root mean square) in 45 oxide glasses and dense films.", "g_per_cm3": 7.68}, "thermal_conductivity": {"method": "Calculated by the harmonic theory of Allen and Feldman, in r²SCAN+rVV10 without spin, by our plane-wave PAW DFT code. That relaxed the cell's atoms again at its volume, to 0.003 eV/Å, and found its force constants by perturbation theory, at 500 eV and Γ. They were interpolated to 4×4×4 wavevectors, with the long-ranged forces of the Born charges. A mode's diffusivity sums its couplings to the others by the heat flux, and we gave that sum's delta function a Gaussian's standard deviation of 1.1 meV, which is four spacings of the lower half of the modes. The modes have Bose–Einstein statistics, and the structure is frozen at every temperature. Anharmonicity, the long free paths of sound waves, any electrons' heat and a film's interfaces are left out.", "known_error": "It usually reads low, and it failed its check on films. For about 55 bulk oxide glasses at room temperature, it gave a median 0.8 of the measured value, and 0.65 to 1.1 for eight in ten. About a quarter of those were measured as diffusivities, which we multiplied by our own heat capacities. For 19 oxide and nitride films the median was 0.8 too, but that range was 0.5 to 1.6, and it predicted the changes between one laboratory's films no better than assuming none. In–Zn and In–Ga–Zn oxides read 0.45 to 0.75, and no oxide of Hf or Zr could be checked. Other temperatures are nearly unchecked, and the cold values can be much lower still, as Si₃N₄'s was at 100 K.", "at_300_k_w_per_m_k": 0.845, "along_x_y_and_z_at_300_k_w_per_m_k": [0.835, 0.778, 0.921], "by_temperature_w_per_m_k": {"100 K": 0.405, "150 K": 0.568, "200 K": 0.692, "250 K": 0.781, "300 K": 0.845, "400 K": 0.925, "500 K": 0.969, "600 K": 0.996}}, "dielectric_response": {"method": "Perturbation theory in r²SCAN+rVV10 by our DFT code, on a shifted 2×2×2 mesh, with the ions' part from the harmonic modes at Γ. One soft mode can dominate that part in a cell.", "known_error": "These weren't themselves checked against measurements. In 356 oxide cells both constants were a median 2% above those of a method in VASP, whose static constant erred by about 25% against measured oxides. That one was 1.6 to 1.8 times too high for five of nine films with much La or Zr, and only 0.4 to 0.6 of the four highest measured constants, those of Nb₂O₅, SrTa₂O₆, LaLuO₃ and a bismuth borate.", "electronic_dielectric_constant": 4.41, "static_dielectric_constant": 20.7, "mean_born_charges_e": {"Hf": 5.04, "O": -2.53, "Zr": 5.08}}, "notes_on_the_results": {"remarks": ["1 of the 6 melts showed Bragg peaks at first, and ended amorphous only when cooled again, faster."]}, "run_times": ["r²SCAN+rVV10 relaxation, perturbation theory with a field and Allen–Feldman sums in our DFT code (102 atoms): 805 s on 16 vCPUs (AMD EPYC)."]}